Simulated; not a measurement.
{"material": "amorphous SiO₂/largely crystalline HfO₂ with an oxide layer of 75% Ce and 25% Tc", "family": "dipole layers between amorphous silica and largely crystalline hafnia", "design": {"dopant": "Ce", "codopant": "Tc", "share": 25}, "added_cations_1e14_per_cm2": {"Ce": 5.44, "Tc": 1.81}, "method": "Learned potentials made this structure. NEP89 quenched the two films, and PET-MAD relaxed them, and then, with every mass set to 25 u, melted the middle of the stack at 5000 K, held it at 3200 K for 4.5 ps, cooled it to 1400 K in 9 ps and then to 100 K, and relaxed it. r²SCAN at 500 eV (PAW, Γ point, dipole correction) then relaxed it for up to 12 steps, towards 0.12 eV/Å. Atoms tagged 0 stayed where the potentials put them, and those tagged 2 moved as one body. The undoped stacks' and crystalline oxides' values were calculated beforehand in the DFT code, with the same PAW files. A threshold shift is the vacuum step of a blank, which is the same stack with a layer of HfO₂, less this stack's. In trials with Tc alone, no chain of bonds joined the silica to the hafnia in 8 of 11 cells. The shift of such a cell is that of two separate faces with the oxide between them, and not of a bonded gate stack.", "check_against_measurements": "This method missed its check: for six elements, differences between mean shifts were 0.32 V off, where 0.25 was allowed and predicting no change gives 0.44. That supports a large change's direction, and not its size. The other quantities are unchecked. No measured shift was compared for Ce. No measured shift was compared for Tc.", "limits": "There is no silicon channel, gate metal or fixed charge, and the layer was put at the interface by hand. The potentials have no explicit long-range electrostatics. PET-MAD's energies favour large dipoles more than r²SCAN's do, so it probably exaggerates differences between layers. The slab's free faces can set its gap. The melt's height is fixed by an assumed volume for each oxide, which the added thickness mostly repeats.", "note": "This is one small glass. Its step scatters from glass to glass by 0.6 to 1.2 V, depending on the layer, so only the mean of many is a prediction. A state's shares are as the DFT code divides it among the atoms, and another division would give other shares.", "zero_of_the_shifts": "The blank only adds HfO₂ to HfO₂, which should shift nothing, yet its vacuum step lies 0.26 ± 0.05 V from that of the stack with no layer, for an unknown cause. So the zero of these shifts is unsure by about that much, and those from the blank were mostly more negative than the measured ones.", "threshold_shift_of_all_cells_V": {"mean": -0.52, "standard_error": 0.061, "cells": 114, "mean_from_the_stack_with_no_layer": -0.253}, "r2SCAN": {"vacuum_step_hafnia_less_silica_eV": -2.369, "slab_gap_eV": 0.246, "highest_filled_state_shares": {"O": 0.83, "Si": 0.02, "Hf": 0.0, "Ce": 0.14, "Tc": 0.0}, "lowest_empty_state_shares": {"O": 0.47, "Si": 0.0, "Hf": 0.03, "Ce": 0.0, "Tc": 0.5}, "threshold_shift_V": 0.445, "largest_force_left_eV_per_angstrom": 0.1, "dopants": {"Ce": {"effective_coordination_number": 4.81, "oxygen_bond_angstrom": 2.228, "share_of_its_oxygens_on_Si": 0.46, "share_of_its_oxygens_on_Hf": 0.46}, "Tc": {"effective_coordination_number": 4.06, "oxygen_bond_angstrom": 1.754, "share_of_its_oxygens_on_Si": 0.0, "share_of_its_oxygens_on_Hf": 0.5}}, "Si_O_Si_bridges": 37, "oxygens_on_one_Si": 22, "O_O_bonds": 0}, "structure_from_the_learned_potentials": {"cell_angstrom": [10.5, 10.5, 30.0], "elements": "O O O O O Si O Si O O O O Si O Si O Si O Si O O O O Si O Si Si Si O Si O O O Si O Si Si O Si Si O O Si O O Si O Si O O O O O O O Si Si O O O O Si O O O O O O Si O O Si O O O O Hf O Hf Hf Hf Hf O O O O O O O Hf O O O O O O Hf O Hf Hf O O O O O O Hf O O O O Hf O Hf O O O Hf O Hf O O O O Hf O O O O O Hf Hf Hf O O Hf Hf O O Hf O Hf Hf Hf O Ce O O Tc O O O O Tc O O O O O Ce O O Ce O Ce Ce O O Ce O O", "tags": "111010001010100110011111111010010001111111010010001100111010000001000010112111222221212221211121221211112122112121212222221122122212111112112112111111111111111111111111111", "positions_angstrom": [[6.299, 3.044, 10.275], [2.58, 7.703, 9.872], [9.339, 9.597, 17.53], [7.817, 4.798, 7.931], [5.514, 0.398, 10.564], [1.522, 1.25, 6.18], [5.402, 3.393, 7.674], [4.64, 0.647, 6.312], [4.579, 5.642, 14.492], [2.52, 8.545, 5.36], [4.124, 4.437, 9.74], [1.077, 5.396, 6.661], [4.982, 10.25, 9.191], [9.558, 6.74, 7.892], [8.636, 4.002, 6.775], [9.254, 1.166, 9.183], [3.565, 7.624, 11.213], [3.071, 0.876, 6.066], [10.462, 2.067, 8.534], [2.413, 3.782, 19.524], [5.856, 9.982, 13.39], [7.494, 6.805, 9.536], [3.527, 9.773, 15.944], [0.185, 10.432, 17.586], [5.084, 7.287, 10.696], [7.214, 9.223, 12.897], [4.6, 5.149, 16.058], [1.106, 8.886, 6.078], [3.208, 6.417, 12.247], [4.436, 5.568, 5.679], [0.708, 10.421, 5.618], [0.562, 2.992, 9.745], [4.964, 9.688, 5.678], [10.241, 6.297, 6.473], [1.336, 2.779, 5.575], [3.886, 5.18, 13.079], [4.889, 3.539, 10.896], [7.216, 8.664, 11.369], [2.188, 8.9, 16.207], [6.474, 7.896, 10.14], [5.691, 0.694, 16.631], [9.511, 5.133, 10.011], [2.011, 4.146, 6.207], [3.497, 9.057, 11.991], [1.316, 8.785, 7.704], [4.153, 4.334, 8.159], [0.474, 4.258, 12.102], [5.995, 3.208, 6.15], [0.04, 7.7, 5.695], [4.352, 5.691, 7.3], [1.126, 9.092, 15.012], [8.947, 2.898, 11.361], [7.597, 3.036, 6.044], [9.241, 5.176, 5.806], [3.34, 10.062, 9.348], [10.143, 3.85, 10.797], [4.135, 0.775, 16.111], [9.753, 3.099, 7.516], [5.06, 4.549, 12.158], [5.626, 4.54, 5.285], [3.855, 8.33, 7.599], [4.02, 8.399, 5.97], [4.667, 7.1, 5.233], [5.421, 1.825, 5.546], [1.115, 1.322, 7.726], [6.031, 8.997, 9.006], [2.792, 3.655, 7.56], [5.012, 0.698, 7.896], [2.661, 8.774, 8.622], [3.067, 4.83, 5.165], [3.851, 2.346, 11.344], [8.626, 5.834, 8.861], [4.131, 6.153, 19.246], [7.052, 7.575, 20.273], [2.413, 2.126, 24.833], [0.986, 3.665, 15.732], [9.599, 3.08, 16.298], [9.188, 5.903, 13.764], [7.663, 8.523, 24.406], [2.411, 5.937, 23.311], [0.663, 8.524, 24.409], [0.663, 3.273, 24.408], [7.663, 7.05, 23.018], [9.645, 5.731, 21.142], [0.662, 9.775, 22.824], [9.487, 8.723, 20.55], [0.663, 1.802, 23.019], [5.914, 7.378, 24.832], [0.663, 4.525, 22.826], [2.523, 7.274, 18.738], [9.411, 9.817, 24.78], [5.257, 3.442, 19.199], [0.17, 3.237, 20.71], [1.317, 6.348, 14.26], [9.412, 2.126, 24.832], [4.329, 1.393, 14.61], [4.163, 8.523, 24.41], [7.662, 1.8, 23.018], [1.079, 3.259, 13.682], [5.912, 5.937, 23.31], [4.062, 8.574, 18.706], [0.062, 3.095, 18.109], [8.049, 3.665, 19.769], [0.177, 1.018, 16.375], [2.412, 7.376, 24.835], [6.296, 1.996, 12.664], [5.912, 0.688, 23.308], [9.412, 7.376, 24.834], [8.081, 2.196, 17.464], [2.404, 0.519, 21.153], [4.16, 4.523, 22.827], [2.097, 3.279, 17.512], [7.662, 9.774, 22.823], [4.17, 4.544, 20.414], [4.161, 9.773, 22.825], [2.853, 4.033, 13.515], [2.41, 9.818, 24.783], [2.412, 0.688, 23.309], [0.663, 7.051, 23.02], [9.413, 0.688, 23.307], [5.912, 2.127, 24.833], [5.912, 4.569, 24.785], [8.337, 4.651, 16.391], [9.451, 0.779, 21.228], [7.662, 3.272, 24.409], [4.163, 1.801, 23.02], [0.838, 5.829, 19.123], [4.162, 7.05, 23.022], [7.66, 4.524, 22.826], [2.41, 4.568, 24.786], [9.278, 2.072, 19.508], [9.413, 5.937, 23.31], [7.673, 5.574, 20.518], [3.184, 1.679, 17.092], [7.99, 0.563, 19.257], [5.862, 7.509, 18.508], [7.677, 9.58, 20.628], [9.412, 4.566, 24.782], [1.989, 8.506, 20.232], [7.435, 10.267, 17.417], [5.913, 9.818, 24.782], [0.552, 9.852, 20.729], [6.789, 3.765, 17.938], [4.163, 3.272, 24.41], [6.258, 9.491, 19.0], [10.176, 0.193, 14.223], [1.329, 1.314, 13.361], [2.339, 5.618, 21.22], [10.325, 7.116, 14.197], [0.34, 0.633, 19.061], [2.464, 7.404, 16.744], [10.197, 8.383, 13.032], [5.686, 3.919, 16.221], [0.786, 4.818, 20.581], [1.51, 9.495, 17.593], [8.076, 0.188, 15.44], [9.529, 2.404, 14.373], [3.249, 4.722, 16.819], [9.653, 7.442, 15.783], [4.069, 0.576, 12.431], [8.298, 10.493, 12.804], [5.844, 5.435, 21.248], [6.744, 1.487, 14.477], [7.034, 5.692, 18.591], [7.472, 6.624, 15.569], [4.103, 10.035, 20.392], [5.358, 6.446, 16.711], [7.101, 8.228, 17.0], [7.637, 1.466, 10.711], [5.903, 0.267, 21.221], [7.448, 8.017, 13.972]]}, "structure_after_r2SCAN": {"cell_angstrom": [10.5, 10.5, 30.0], "elements": "O O O O O Si O Si O O O O Si O Si O Si O Si O O O O Si O Si Si Si O Si O O O Si O Si Si O Si Si O O Si O O Si O Si O O O O O O O Si Si O O O O Si O O O O O O Si O O Si O O O O Hf O Hf Hf Hf Hf O O O O O O O Hf O O O O O O Hf O Hf Hf O O O O O O Hf O O O O Hf O Hf O O O Hf O Hf O O O O Hf O O O O O Hf Hf Hf O O Hf Hf O O Hf O Hf Hf Hf O Ce O O Tc O O O O Tc O O O O O Ce O O Ce O Ce Ce O O Ce O O", "tags": "111010001010100110011111111010010001111111010010001100111010000001000010112111222221212221211121221211112122112121212222221122122212111112112112111111111111111111111111111", "positions_angstrom": [[6.35, 3.104, 10.202], [2.592, 7.72, 9.888], [9.617, 9.701, 17.454], [7.817, 4.798, 7.931], [5.492, 0.439, 10.553], [1.522, 1.25, 6.18], [5.402, 3.393, 7.674], [4.64, 0.647, 6.312], [4.847, 5.788, 14.401], [2.52, 8.545, 5.36], [4.15, 4.494, 9.737], [1.077, 5.396, 6.661], [4.975, 10.262, 9.185], [9.558, 6.74, 7.892], [8.636, 4.002, 6.775], [9.275, 1.146, 9.16], [3.618, 7.69, 11.19], [3.071, 0.876, 6.066], [10.462, 2.067, 8.534], [2.786, 4.057, 19.408], [6.024, 10.13, 13.39], [7.521, 6.83, 9.545], [3.723, 9.98, 15.718], [0.479, 10.51, 17.442], [5.129, 7.355, 10.672], [7.333, 9.356, 12.826], [4.915, 5.297, 15.954], [1.106, 8.886, 6.078], [3.32, 6.488, 12.24], [4.436, 5.568, 5.679], [0.708, 10.421, 5.618], [0.579, 2.982, 9.737], [4.964, 9.688, 5.678], [10.241, 6.297, 6.473], [1.336, 2.779, 5.575], [4.085, 5.294, 13.028], [4.971, 3.622, 10.858], [7.259, 8.751, 11.326], [2.451, 9.012, 15.953], [6.517, 7.95, 10.109], [5.928, 0.812, 16.575], [9.513, 5.128, 10.01], [2.011, 4.146, 6.207], [3.555, 9.117, 11.972], [1.316, 8.785, 7.704], [4.153, 4.334, 8.159], [0.596, 4.289, 12.032], [5.995, 3.208, 6.15], [0.04, 7.7, 5.695], [4.352, 5.691, 7.3], [1.34, 9.166, 14.811], [9.009, 2.899, 11.371], [7.597, 3.036, 6.044], [9.241, 5.176, 5.806], [3.34, 10.064, 9.344], [10.179, 3.858, 10.781], [4.388, 0.934, 16.028], [9.753, 3.099, 7.516], [5.236, 4.658, 12.087], [5.626, 4.54, 5.285], [3.855, 8.33, 7.599], [4.02, 8.399, 5.97], [4.667, 7.1, 5.233], [5.421, 1.825, 5.546], [1.115, 1.322, 7.726], [6.066, 9.049, 8.986], [2.792, 3.655, 7.56], [5.012, 0.698, 7.896], [2.661, 8.774, 8.622], [3.067, 4.83, 5.165], [3.937, 2.452, 11.358], [8.626, 5.834, 8.861], [4.474, 6.442, 19.126], [7.471, 7.798, 20.131], [2.854, 2.418, 24.697], [1.313, 3.726, 15.634], [9.928, 3.154, 16.169], [9.332, 6.0, 13.684], [8.103, 8.816, 24.27], [2.852, 6.23, 23.175], [1.103, 8.817, 24.273], [1.103, 3.566, 24.272], [8.104, 7.343, 22.882], [10.103, 5.981, 20.958], [1.102, 10.068, 22.688], [9.895, 8.975, 20.542], [1.104, 2.094, 22.883], [6.354, 7.671, 24.696], [1.104, 4.818, 22.69], [2.909, 7.601, 18.485], [9.851, 10.11, 24.644], [5.651, 3.708, 19.058], [0.631, 3.526, 20.528], [1.479, 6.402, 14.147], [9.852, 2.418, 24.696], [4.559, 1.642, 14.577], [4.604, 8.816, 24.274], [8.102, 2.093, 22.882], [1.332, 3.318, 13.558], [6.352, 6.23, 23.174], [4.423, 8.844, 18.453], [0.411, 3.236, 17.998], [8.475, 3.894, 19.622], [0.456, 1.095, 16.238], [2.853, 7.669, 24.699], [6.397, 2.089, 12.564], [6.352, 0.98, 23.172], [9.853, 7.669, 24.698], [8.393, 2.332, 17.357], [2.837, 0.767, 21.006], [4.601, 4.816, 22.691], [2.412, 3.428, 17.386], [8.102, 10.067, 22.687], [4.592, 4.807, 20.24], [4.601, 10.066, 22.689], [3.079, 4.146, 13.501], [2.85, 10.111, 24.647], [2.852, 0.981, 23.173], [1.103, 7.344, 22.884], [9.853, 0.981, 23.171], [6.353, 2.42, 24.697], [6.352, 4.862, 24.649], [8.678, 4.746, 16.315], [9.94, 1.098, 21.101], [8.103, 3.565, 24.273], [4.603, 2.094, 22.884], [1.188, 6.018, 18.943], [4.602, 7.342, 22.886], [8.101, 4.817, 22.69], [2.85, 4.86, 24.65], [9.67, 2.251, 19.392], [9.853, 6.23, 23.174], [8.058, 5.792, 20.347], [3.457, 1.787, 17.076], [8.386, 0.735, 19.159], [6.217, 7.725, 18.384], [8.066, 9.778, 20.52], [9.852, 4.859, 24.646], [2.377, 8.752, 20.055], [7.75, 10.473, 17.293], [6.353, 10.111, 24.646], [0.978, 10.092, 20.6], [7.215, 3.978, 17.769], [4.603, 3.565, 24.274], [6.579, 9.706, 18.951], [10.35, 0.285, 14.053], [1.574, 1.363, 13.249], [2.723, 5.88, 21.071], [10.517, 7.213, 14.045], [0.709, 0.759, 18.886], [2.86, 7.544, 16.482], [10.414, 8.448, 12.845], [6.032, 4.084, 16.094], [1.202, 5.132, 20.446], [1.764, 9.498, 17.402], [8.35, 0.395, 15.35], [9.833, 2.542, 14.252], [3.581, 4.864, 16.733], [9.842, 7.609, 15.635], [4.144, 0.645, 12.406], [8.462, 10.573, 12.707], [6.256, 5.699, 21.093], [6.904, 1.699, 14.363], [7.422, 5.92, 18.448], [7.733, 6.766, 15.456], [4.545, 10.305, 20.23], [5.682, 6.581, 16.624], [7.351, 8.45, 16.873], [7.666, 1.505, 10.601], [6.331, 0.541, 21.089], [7.656, 8.158, 13.888]]}, "run_times": ["melt and quench of 2 cells with the learned potential PET-MAD, 64 runs (171 atoms): 2,659 to 7,281 s each on 4 vCPUs (AMD EPYC, Intel Xeon).", "r²SCAN relaxation, 127 runs (171 atoms): 703 to 15,956 s each on 16 vCPUs (AMD EPYC, Intel Xeon).", "HSE06 single point, 4 runs (171 atoms): 905 to 3,491 s each on 16 vCPUs (AMD EPYC, Intel Xeon).", "r²SCAN relaxation, with no result as it passed its time limit: 21,604 s on 16 vCPUs (AMD EPYC)."]}